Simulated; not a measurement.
{"material": "amorphous Ta₀.₉La₀.₁O₂.₄ on GaN", "family": "amorphous insulators on GaN and silicon carbide", "design": {"channel": "GaN", "host": "Ta", "guest": "La", "share": 0.1, "nitrogen": 0}, "what": "one periodic stack of amorphous Ta₀.₉La₀.₁O₂.₄ and GaN(0001), with two interfaces", "formula": "Ga120La3Ta27H18N120O81", "method": "Quenched from the melt with the learned potential PET-MAD, and partly relaxed in r²SCAN with the channel's inner planes held. The barriers use this stack's line-up, HSE06 edges for the channel, and dielectric-dependent PBE0 edges for the vibrating glass. The channel is two mirrored halves, whose backs are capped with hydrogen and face each other across a gap.", "check_against_measurements": {"summary": "Barriers for holes were compared with 18 photoemission values from three groups, mostly of simple oxides on GaN. A change of insulator within one group's values was 0.63 eV off, against 1.03 eV for predicting no change, but among the metal oxides alone it was hardly better than predicting no change. Barriers for electrons failed the same check (1.6 eV off, no better than no change), and oxynitrides, the interface's own dipole and the other properties are unchecked.", "properties": {"barrier for holes": {"bar": "missed, with an error in a change of 0.63 eV, where 0.5 was allowed and predicting no change gives 1.03", "least_change_taken_as_resolved": "0.65 eV"}}, "failed": {"barrier for electrons": "an error in a change of 1.63 eV, against a bar of 0.50 and 1.60 for predicting no change"}}, "known_limit": "Against 12 measured cases on GaN and SiC, ten of this method's conduction edges were within about 0.8 eV, as often high as low. MgO's was about 3 eV too low, and that of an oxide of Al and Ti 1.5 eV too high. So a change in the barrier for electrons between insulators was no better than predicting none.", "caveats": ["By our own rule, a cell is partly crystallised if its cations' strongest Bragg peak is over half a perfect crystal's. Glassy ones have 0.15 to 0.4 of it, and some lie between.", "The hybrid's gaps of these glasses can miss those of real films by about 2 eV either way. Silica's is 9.9 eV against a measured 8.9 (Afanas'ev and Stesmans, 2000), and MgO's barriers on GaN are 2.3 eV for holes and 0.1 for electrons, against a measured 1.2 and 2.8 (Supardan and colleagues, 2019)."], "against_photoemission": "This very pair wasn't compared. In the check's Ta₂O₅ on GaN, the insulator's conduction edge over the channel's valence edge is 0.78 eV above one group's measured value, and the barrier for holes is 0.44 eV above one group's measured value. This design may miss by another amount.", "quench_ps": 13.8, "partly_crystallised": false, "strongest_bragg_peak_of_the_cations": 0.36, "barriers_ev": {"electrons": 1.3, "holes": 1.119}, "r2scan_gap_at_one_k_point_ev": 2.407, "largest_force_left_ev_angstrom": 0.118, "structure_from_learned_potential": {"lattice_angstrom": [[9.567, 5.524, 0.0], [-9.567, 5.524, 0.0], [0.0, 0.0, 45.987]], "sites_fractional": [["Ga", 0.0025, 0.4999, 0.6107], ["Ga", 0.1628, 0.8295, 0.6095], ["Ga", 0.9985, 0.9934, 0.6093], ["Ga", 0.1623, 0.3309, 0.6098], ["Ga", 0.3326, 0.6639, 0.6098], ["Ga", 0.3317, 0.1711, 0.6106], ["Ga", 0.4984, 0.5014, 0.6076], ["Ga", 0.6696, 0.8363, 0.6079], ["Ga", 0.4956, 0.9927, 0.612], ["Ga", 0.6681, 0.3349, 0.6112], ["Ga", 0.828, 0.6635, 0.6093], ["Ga", 0.8348, 0.1647, 0.6105], ["N", 0.1676, 0.6665, 0.5959], ["N", 0.3319, 0.0013, 0.5981], ["N", 0.1623, 0.1637, 0.5962], ["N", 0.329, 0.4964, 0.5955], ["N", 0.4995, 0.8307, 0.5959], ["N", 0.5017, 0.3341, 0.5965], ["N", 0.6663, 0.6677, 0.5946], ["N", 0.836, 0.0008, 0.5951], ["N", 0.6638, 0.1633, 0.5987], ["N", 0.8351, 0.4997, 0.5968], ["N", 0.9965, 0.828, 0.5952], ["N", 0.9969, 0.3317, 0.5959], ["Ga", 0.1666, 0.6664, 0.5537], ["Ga", 0.3333, 0.0003, 0.5545], ["Ga", 0.166, 0.1663, 0.5538], ["Ga", 0.3324, 0.4997, 0.5534], ["Ga", 0.4997, 0.8329, 0.5536], ["Ga", 0.5005, 0.3332, 0.5538], ["Ga", 0.6672, 0.6672, 0.5528], ["Ga", 0.8342, 0.0005, 0.5532], ["Ga", 0.6663, 0.166, 0.5548], ["Ga", 0.834, 0.5001, 0.5541], ["Ga", 0.9994, 0.8326, 0.5533], ["Ga", 0.9996, 0.3331, 0.5538], ["N", 0.0, 0.5, 0.5397], ["N", 0.1667, 0.8333, 0.5397], ["N", 0.0, 0.0, 0.5397], ["N", 0.1667, 0.3333, 0.5397], ["N", 0.3333, 0.6667, 0.5397], ["N", 0.3333, 0.1667, 0.5397], ["N", 0.5, 0.5, 0.5397], ["N", 0.6667, 0.8333, 0.5397], ["N", 0.5, 0.0, 0.5397], ["N", 0.6667, 0.3333, 0.5397], ["N", 0.8333, 0.6667, 0.5397], ["N", 0.8333, 0.1667, 0.5397], ["Ga", 0.0, 0.5, 0.4972], ["Ga", 0.1667, 0.8333, 0.4972], ["Ga", 0.0, 0.0, 0.4972], ["Ga", 0.1667, 0.3333, 0.4972], ["Ga", 0.3333, 0.6667, 0.4972], ["Ga", 0.3333, 0.1667, 0.4972], ["Ga", 0.5, 0.5, 0.4972], ["Ga", 0.6667, 0.8333, 0.4972], ["Ga", 0.5, 0.0, 0.4972], ["Ga", 0.6667, 0.3333, 0.4972], ["Ga", 0.8333, 0.6667, 0.4972], ["Ga", 0.8333, 0.1667, 0.4972], ["N", 0.1667, 0.6667, 0.4832], ["N", 0.3333, 1.0, 0.4832], ["N", 0.1667, 0.1667, 0.4832], ["N", 0.3333, 0.5, 0.4832], ["N", 0.5, 0.8333, 0.4832], ["N", 0.5, 0.3333, 0.4832], ["N", 0.6667, 0.6667, 0.4832], ["N", 0.8333, 1.0, 0.4832], ["N", 0.6667, 0.1667, 0.4832], ["N", 0.8333, 0.5, 0.4832], ["N", 0.0, 0.8333, 0.4832], ["N", 1.0, 0.3333, 0.4832], ["Ga", 0.1667, 0.6667, 0.4407], ["Ga", 0.3333, 1.0, 0.4407], ["Ga", 0.1667, 0.1667, 0.4407], ["Ga", 0.3333, 0.5, 0.4407], ["Ga", 0.5, 0.8333, 0.4407], ["Ga", 0.5, 0.3333, 0.4407], ["Ga", 0.6667, 0.6667, 0.4407], ["Ga", 0.8333, 1.0, 0.4407], ["Ga", 0.6667, 0.1667, 0.4407], ["Ga", 0.8333, 0.5, 0.4407], ["Ga", 0.0, 0.8333, 0.4407], ["Ga", 1.0, 0.3333, 0.4407], ["N", 0.0, 0.5, 0.4268], ["N", 0.1667, 0.8333, 0.4268], ["N", 0.0, 0.0, 0.4268], ["N", 0.1667, 0.3333, 0.4268], ["N", 0.3333, 0.6667, 0.4268], ["N", 0.3333, 0.1667, 0.4268], ["N", 0.5, 0.5, 0.4268], ["N", 0.6667, 0.8333, 0.4268], ["N", 0.5, 0.0, 0.4268], ["N", 0.6667, 0.3333, 0.4268], ["N", 0.8333, 0.6667, 0.4268], ["N", 0.8333, 0.1667, 0.4268], ["Ga", 0.0, 0.5, 0.3842], ["Ga", 0.1667, 0.8333, 0.3842], ["Ga", 0.0, 0.0, 0.3842], ["Ga", 0.1667, 0.3333, 0.3842], ["Ga", 0.3333, 0.6667, 0.3842], ["Ga", 0.3333, 0.1667, 0.3842], ["Ga", 0.5, 0.5, 0.3842], ["Ga", 0.6667, 0.8333, 0.3842], ["Ga", 0.5, 0.0, 0.3842], ["Ga", 0.6667, 0.3333, 0.3842], ["Ga", 0.8333, 0.6667, 0.3842], ["Ga", 0.8333, 0.1667, 0.3842], ["N", 0.1667, 0.6667, 0.3703], ["N", 0.3333, 1.0, 0.3703], ["N", 0.1667, 0.1667, 0.3703], ["N", 0.3333, 0.5, 0.3703], ["N", 0.5, 0.8333, 0.3703], ["N", 0.5, 0.3333, 0.3703], ["N", 0.6667, 0.6667, 0.3703], ["N", 0.8333, 1.0, 0.3703], ["N", 0.6667, 0.1667, 0.3703], ["N", 0.8333, 0.5, 0.3703], ["N", 0.0, 0.8333, 0.3703], ["N", 1.0, 0.3333, 0.3703], ["H", 0.3333, 1.0, 0.3481], ["H", 0.1667, 0.1667, 0.3481], ["H", 0.3333, 0.5, 0.3481], ["H", 0.5, 0.8333, 0.3481], ["H", 0.6667, 0.6667, 0.3481], ["H", 0.6667, 0.1667, 0.3481], ["H", 0.8333, 0.5, 0.3481], ["H", 0.0, 0.8333, 0.3481], ["H", 1.0, 0.3333, 0.3481], ["Ga", 0.0117, 0.5031, 0.9998], ["Ga", 0.1721, 0.8393, 0.0019], ["Ga", 0.0082, 0.0077, 0.0008], ["Ga", 0.1755, 0.3414, 0.998], ["Ga", 0.3427, 0.6757, 0.9987], ["Ga", 0.3364, 0.1717, 0.9998], ["Ga", 0.5076, 0.5056, 0.0006], ["Ga", 0.6719, 0.8364, 0.0004], ["Ga", 0.504, 0.0033, 0.0021], ["Ga", 0.6709, 0.3352, 0.9997], ["Ga", 0.8396, 0.6735, 0.0015], ["Ga", 0.8339, 0.1641, 0.9993], ["N", 0.1747, 0.6724, 0.0138], ["N", 0.3361, 0.0067, 0.0149], ["N", 0.1728, 0.1754, 0.0139], ["N", 0.3394, 0.5066, 0.0128], ["N", 0.5069, 0.8371, 0.0148], ["N", 0.5053, 0.3368, 0.0134], ["N", 0.6727, 0.6706, 0.0152], ["N", 0.839, 0.0024, 0.0141], ["N", 0.6734, 0.1724, 0.0143], ["N", 0.8412, 0.5037, 0.0121], ["N", 0.0044, 0.8392, 0.0151], ["N", 0.0031, 0.3311, 0.013], ["Ga", 0.1683, 0.6675, 0.0563], ["Ga", 0.3335, 0.0012, 0.0568], ["Ga", 0.1676, 0.1682, 0.0563], ["Ga", 0.3337, 0.5008, 0.0558], ["Ga", 0.5007, 0.8332, 0.0566], ["Ga", 0.5006, 0.3335, 0.0562], ["Ga", 0.6674, 0.6675, 0.0569], ["Ga", 0.834, 0.0002, 0.0564], ["Ga", 0.6681, 0.1676, 0.0565], ["Ga", 0.8346, 0.5003, 0.0559], ["Ga", 0.0005, 0.8344, 0.057], ["Ga", 0.0004, 0.3321, 0.0558], ["N", 0.0, 0.5, 0.0704], ["N", 0.1667, 0.8333, 0.0704], ["N", 0.0, 0.0, 0.0704], ["N", 0.1667, 0.3333, 0.0704], ["N", 0.3333, 0.6667, 0.0704], ["N", 0.3333, 0.1667, 0.0704], ["N", 0.5, 0.5, 0.0704], ["N", 0.6667, 0.8333, 0.0704], ["N", 0.5, 0.0, 0.0704], ["N", 0.6667, 0.3333, 0.0704], ["N", 0.8333, 0.6667, 0.0704], ["N", 0.8333, 0.1667, 0.0704], ["Ga", 0.0, 0.5, 0.113], ["Ga", 0.1667, 0.8333, 0.113], ["Ga", 0.0, 0.0, 0.113], ["Ga", 0.1667, 0.3333, 0.113], ["Ga", 0.3333, 0.6667, 0.113], ["Ga", 0.3333, 0.1667, 0.113], ["Ga", 0.5, 0.5, 0.113], ["Ga", 0.6667, 0.8333, 0.113], ["Ga", 0.5, 0.0, 0.113], ["Ga", 0.6667, 0.3333, 0.113], ["Ga", 0.8333, 0.6667, 0.113], ["Ga", 0.8333, 0.1667, 0.113], ["N", 0.1667, 0.6667, 0.1269], ["N", 0.3333, 1.0, 0.1269], ["N", 0.1667, 0.1667, 0.1269], ["N", 0.3333, 0.5, 0.1269], ["N", 0.5, 0.8333, 0.1269], ["N", 0.5, 0.3333, 0.1269], ["N", 0.6667, 0.6667, 0.1269], ["N", 0.8333, 1.0, 0.1269], ["N", 0.6667, 0.1667, 0.1269], ["N", 0.8333, 0.5, 0.1269], ["N", 0.0, 0.8333, 0.1269], ["N", 1.0, 0.3333, 0.1269], ["Ga", 0.1667, 0.6667, 0.1694], ["Ga", 0.3333, 1.0, 0.1694], ["Ga", 0.1667, 0.1667, 0.1694], ["Ga", 0.3333, 0.5, 0.1694], ["Ga", 0.5, 0.8333, 0.1694], ["Ga", 0.5, 0.3333, 0.1694], ["Ga", 0.6667, 0.6667, 0.1694], ["Ga", 0.8333, 1.0, 0.1694], ["Ga", 0.6667, 0.1667, 0.1694], ["Ga", 0.8333, 0.5, 0.1694], ["Ga", 0.0, 0.8333, 0.1694], ["Ga", 1.0, 0.3333, 0.1694], ["N", 0.0, 0.5, 0.1833], ["N", 0.1667, 0.8333, 0.1833], ["N", 0.0, 0.0, 0.1833], ["N", 0.1667, 0.3333, 0.1833], ["N", 0.3333, 0.6667, 0.1833], ["N", 0.3333, 0.1667, 0.1833], ["N", 0.5, 0.5, 0.1833], ["N", 0.6667, 0.8333, 0.1833], ["N", 0.5, 0.0, 0.1833], ["N", 0.6667, 0.3333, 0.1833], ["N", 0.8333, 0.6667, 0.1833], ["N", 0.8333, 0.1667, 0.1833], ["Ga", 0.0, 0.5, 0.2259], ["Ga", 0.1667, 0.8333, 0.2259], ["Ga", 0.0, 0.0, 0.2259], ["Ga", 0.1667, 0.3333, 0.2259], ["Ga", 0.3333, 0.6667, 0.2259], ["Ga", 0.3333, 0.1667, 0.2259], ["Ga", 0.5, 0.5, 0.2259], ["Ga", 0.6667, 0.8333, 0.2259], ["Ga", 0.5, 0.0, 0.2259], ["Ga", 0.6667, 0.3333, 0.2259], ["Ga", 0.8333, 0.6667, 0.2259], ["Ga", 0.8333, 0.1667, 0.2259], ["N", 0.1667, 0.6667, 0.2398], ["N", 0.3333, 1.0, 0.2398], ["N", 0.1667, 0.1667, 0.2398], ["N", 0.3333, 0.5, 0.2398], ["N", 0.5, 0.8333, 0.2398], ["N", 0.5, 0.3333, 0.2398], ["N", 0.6667, 0.6667, 0.2398], ["N", 0.8333, 1.0, 0.2398], ["N", 0.6667, 0.1667, 0.2398], ["N", 0.8333, 0.5, 0.2398], ["N", 0.0, 0.8333, 0.2398], ["N", 1.0, 0.3333, 0.2398], ["H", 0.3333, 1.0, 0.262], ["H", 0.1667, 0.1667, 0.262], ["H", 0.3333, 0.5, 0.262], ["H", 0.5, 0.8333, 0.262], ["H", 0.6667, 0.6667, 0.262], ["H", 0.6667, 0.1667, 0.262], ["H", 0.8333, 0.5, 0.262], ["H", 0.0, 0.8333, 0.262], ["H", 1.0, 0.3333, 0.262], ["O", 0.029, 0.745, 0.9084], ["O", 0.3271, 0.1909, 0.9592], ["O", 0.9807, 0.9244, 0.8048], ["O", 0.3423, 0.1919, 0.7062], ["Ta", 0.6735, 0.6744, 0.9361], ["O", 0.0709, 0.493, 0.9628], ["Ta", 0.5553, 0.1455, 0.855], ["Ta", 0.2136, 0.5524, 0.8564], ["O", 0.3191, 0.6558, 0.65], ["O", 0.1169, 0.9042, 0.7049], ["O", 0.7332, 0.4859, 0.8141], ["Ta", 0.8693, 0.018, 0.6753], ["O", 0.5977, 0.6203, 0.7752], ["O", 0.9872, 0.9557, 0.6497], ["O", 0.2092, 0.3547, 0.9569], ["O", 0.3765, 0.7862, 0.766], ["Ta", 0.3951, 0.8025, 0.6802], ["O", 0.8104, 0.1333, 0.8944], ["O", 0.9139, 0.1324, 0.8267], ["Ta", 0.4938, 0.9813, 0.7839], ["O", 0.8635, 0.8384, 0.7494], ["Ta", 0.0879, 0.4097, 0.9289], ["O", 0.7175, 0.3349, 0.7123], ["O", 0.2997, 0.2691, 0.8987], ["O", 0.0275, 0.139, 0.8729], ["O", 0.2269, 0.6587, 0.6982], ["Ta", 0.1904, 0.188, 0.9321], ["O", 0.1686, 0.0603, 0.7525], ["O", 0.416, 0.0584, 0.7578], ["O", 0.0151, 0.5988, 0.8009], ["Ta", 0.7361, 0.3901, 0.9217], ["O", 0.5564, 0.5394, 0.962], ["O", 0.6499, 0.0198, 0.7616], ["O", 0.8477, 0.876, 0.9192], ["Ta", 0.2145, 0.7228, 0.7903], ["O", 0.7815, 0.8913, 0.8548], ["O", 0.0511, 0.8906, 0.86], ["O", 0.701, 0.8555, 0.6485], ["O", 0.5932, 0.9246, 0.9188], ["La", 0.6466, 0.8122, 0.7449], ["O", 0.8013, 0.6617, 0.6502], ["O", 0.9116, 0.4144, 0.9202], ["O", 0.7211, 0.5477, 0.9134], ["O", 0.1678, 0.009, 0.915], ["O", 0.633, 0.5399, 0.6977], ["Ta", 0.786, 0.0163, 0.9272], ["Ta", 0.4115, 0.7445, 0.9204], ["O", 0.768, 0.28, 0.8483], ["Ta", 0.9753, 0.0023, 0.8432], ["O", 0.4696, 0.9375, 0.6506], ["Ta", 0.1435, 0.4821, 0.6779], ["Ta", 0.0282, 0.8964, 0.7679], ["O", 0.6847, 0.3628, 0.6509], ["O", 0.5301, 0.7517, 0.6952], ["O", 0.0385, 0.0243, 0.9602], ["O", 0.4077, 0.7173, 0.8679], ["Ta", 0.8712, 0.4247, 0.8134], ["O", 0.3069, 0.8341, 0.9111], ["Ta", 0.5853, 0.8268, 0.8471], ["La", 0.8256, 0.2317, 0.734], ["O", 0.0219, 0.4129, 0.8345], ["Ta", 0.7453, 0.4651, 0.6851], ["O", 0.1201, 0.7926, 0.7623], ["Ta", 0.1759, 0.8521, 0.8799], ["Ta", 0.0148, 0.8499, 0.9388], ["O", 0.6914, 0.8323, 0.9606], ["Ta", 0.2415, 0.259, 0.68], ["O", 0.5878, 0.6497, 0.8377], ["O", 0.8071, 0.1259, 0.9595], ["O", 0.4891, 0.0057, 0.964], ["O", 0.7747, 0.0249, 0.7083], ["O", 0.8247, 0.8232, 0.6919], ["O", 0.1614, 0.3396, 0.6501], ["O", 0.8556, 0.1404, 0.6497], ["O", 0.5919, 0.9953, 0.8612], ["O", 0.5022, 0.2894, 0.8566], ["O", 0.5405, 0.6711, 0.9113], ["Ta", 0.5886, 0.5329, 0.8094], ["O", 0.2905, 0.4314, 0.6955], ["O", 0.0224, 0.4899, 0.6501], ["O", 0.2498, 0.5587, 0.9113], ["O", 0.1197, 0.8022, 0.6489], ["O", 0.3786, 0.9352, 0.7052], ["O", 0.1489, 0.846, 0.9625], ["O", 0.0254, 0.2075, 0.925], ["O", 0.1507, 0.6914, 0.8622], ["Ta", 0.923, 0.2336, 0.8609], ["O", 0.6672, 0.332, 0.9586], ["O", 0.5604, 0.8666, 0.8099], ["O", 0.0555, 0.135, 0.6918], ["O", 0.855, 0.7044, 0.9609], ["O", 0.9257, 0.6198, 0.6929], ["O", 0.4153, 0.3782, 0.8147], ["O", 0.3221, 0.2163, 0.6487], ["O", 0.3035, 0.8845, 0.81], ["O", 0.6204, 0.2346, 0.899], ["O", 0.3612, 0.0188, 0.8705], ["La", 0.4227, 0.0714, 0.9287], ["O", 0.8381, 0.3206, 0.7814], ["O", 0.3798, 0.7052, 0.9592], ["Ta", 0.3298, 0.2875, 0.8536], ["Ta", 0.64, 0.6839, 0.6716], ["O", 0.5446, 0.1199, 0.8144], ["O", 0.0634, 0.3938, 0.8833], ["O", 0.2559, 0.6109, 0.8167], ["O", 0.5148, 0.5559, 0.6461], ["Ta", 0.992, 0.801, 0.6751], ["Ta", 0.2934, 0.0276, 0.7252], ["O", 0.0137, 0.3763, 0.7053], ["O", 0.1931, 0.1374, 0.8353], ["O", 0.294, 0.4377, 0.8561]]}, "structure_after_r2scan": {"lattice_angstrom": [[9.567, 5.524, 0.0], [-9.567, 5.524, 0.0], [0.0, 0.0, 45.987]], "sites_fractional": [["Ga", 0.0007, 0.4989, 0.6106], ["Ga", 0.161, 0.8288, 0.6097], ["Ga", 0.997, 0.9926, 0.6093], ["Ga", 0.161, 0.3303, 0.6097], ["Ga", 0.3309, 0.6634, 0.6099], ["Ga", 0.3303, 0.1708, 0.6107], ["Ga", 0.4971, 0.501, 0.6078], ["Ga", 0.6681, 0.8356, 0.608], ["Ga", 0.494, 0.9921, 0.6121], ["Ga", 0.6666, 0.334, 0.6111], ["Ga", 0.8263, 0.6626, 0.6093], ["Ga", 0.8334, 0.1639, 0.6104], ["N", 0.1661, 0.666, 0.5959], ["N", 0.3303, 0.0008, 0.5981], ["N", 0.161, 0.1632, 0.5961], ["N", 0.3278, 0.4962, 0.5955], ["N", 0.4981, 0.8303, 0.596], ["N", 0.5003, 0.3339, 0.5965], ["N", 0.665, 0.6674, 0.5946], ["N", 0.8348, 1.0, 0.5951], ["N", 0.6624, 0.1625, 0.5985], ["N", 0.8335, 0.4989, 0.5966], ["N", 0.995, 0.8272, 0.5952], ["N", 0.9957, 0.331, 0.5958], ["Ga", 0.1664, 0.6664, 0.5538], ["Ga", 0.3331, 0.0003, 0.5546], ["Ga", 0.1657, 0.1663, 0.5538], ["Ga", 0.3322, 0.4997, 0.5534], ["Ga", 0.4995, 0.8329, 0.5537], ["Ga", 0.5003, 0.3333, 0.5539], ["Ga", 0.6671, 0.6672, 0.5529], ["Ga", 0.8341, 0.0005, 0.5532], ["Ga", 0.666, 0.1659, 0.5548], ["Ga", 0.8338, 0.5001, 0.5541], ["Ga", 0.9992, 0.8325, 0.5533], ["Ga", 0.9995, 0.3331, 0.5537], ["N", 0.0, 0.5, 0.5397], ["N", 0.1667, 0.8333, 0.5397], ["N", 0.0, 0.0, 0.5397], ["N", 0.1667, 0.3333, 0.5397], ["N", 0.3333, 0.6667, 0.5397], ["N", 0.3333, 0.1667, 0.5397], ["N", 0.5, 0.5, 0.5397], ["N", 0.6667, 0.8333, 0.5397], ["N", 0.5, 0.0, 0.5397], ["N", 0.6667, 0.3333, 0.5397], ["N", 0.8333, 0.6667, 0.5397], ["N", 0.8333, 0.1667, 0.5397], ["Ga", 0.0, 0.5, 0.4972], ["Ga", 0.1667, 0.8333, 0.4972], ["Ga", 0.0, 0.0, 0.4972], ["Ga", 0.1667, 0.3333, 0.4972], ["Ga", 0.3333, 0.6667, 0.4972], ["Ga", 0.3333, 0.1667, 0.4972], ["Ga", 0.5, 0.5, 0.4972], ["Ga", 0.6667, 0.8333, 0.4972], ["Ga", 0.5, 0.0, 0.4972], ["Ga", 0.6667, 0.3333, 0.4972], ["Ga", 0.8333, 0.6667, 0.4972], ["Ga", 0.8333, 0.1667, 0.4972], ["N", 0.1667, 0.6667, 0.4832], ["N", 0.3333, 1.0, 0.4832], ["N", 0.1667, 0.1667, 0.4832], ["N", 0.3333, 0.5, 0.4832], ["N", 0.5, 0.8333, 0.4832], ["N", 0.5, 0.3333, 0.4832], ["N", 0.6667, 0.6667, 0.4832], ["N", 0.8333, 1.0, 0.4832], ["N", 0.6667, 0.1667, 0.4832], ["N", 0.8333, 0.5, 0.4832], ["N", 0.0, 0.8333, 0.4832], ["N", 1.0, 0.3333, 0.4832], ["Ga", 0.1667, 0.6667, 0.4407], ["Ga", 0.3333, 1.0, 0.4407], ["Ga", 0.1667, 0.1667, 0.4407], ["Ga", 0.3333, 0.5, 0.4407], ["Ga", 0.5, 0.8333, 0.4407], ["Ga", 0.5, 0.3333, 0.4407], ["Ga", 0.6667, 0.6667, 0.4407], ["Ga", 0.8333, 1.0, 0.4407], ["Ga", 0.6667, 0.1667, 0.4407], ["Ga", 0.8333, 0.5, 0.4407], ["Ga", 0.0, 0.8333, 0.4407], ["Ga", 1.0, 0.3333, 0.4407], ["N", 0.0, 0.5, 0.4268], ["N", 0.1667, 0.8333, 0.4268], ["N", 0.0, 0.0, 0.4268], ["N", 0.1667, 0.3333, 0.4268], ["N", 0.3333, 0.6667, 0.4268], ["N", 0.3333, 0.1667, 0.4268], ["N", 0.5, 0.5, 0.4268], ["N", 0.6667, 0.8333, 0.4268], ["N", 0.5, 0.0, 0.4268], ["N", 0.6667, 0.3333, 0.4268], ["N", 0.8333, 0.6667, 0.4268], ["N", 0.8333, 0.1667, 0.4268], ["Ga", 0.0, 0.5, 0.3842], ["Ga", 0.1667, 0.8333, 0.3842], ["Ga", 0.0, 0.0, 0.3842], ["Ga", 0.1667, 0.3333, 0.3842], ["Ga", 0.3333, 0.6667, 0.3842], ["Ga", 0.3333, 0.1667, 0.3842], ["Ga", 0.5, 0.5, 0.3842], ["Ga", 0.6667, 0.8333, 0.3842], ["Ga", 0.5, 0.0, 0.3842], ["Ga", 0.6667, 0.3333, 0.3842], ["Ga", 0.8333, 0.6667, 0.3842], ["Ga", 0.8333, 0.1667, 0.3842], ["N", 0.1667, 0.6667, 0.3703], ["N", 0.3333, 1.0, 0.3703], ["N", 0.1667, 0.1667, 0.3703], ["N", 0.3333, 0.5, 0.3703], ["N", 0.5, 0.8333, 0.3703], ["N", 0.5, 0.3333, 0.3703], ["N", 0.6667, 0.6667, 0.3703], ["N", 0.8333, 1.0, 0.3703], ["N", 0.6667, 0.1667, 0.3703], ["N", 0.8333, 0.5, 0.3703], ["N", 0.0, 0.8333, 0.3703], ["N", 1.0, 0.3333, 0.3703], ["H", 0.3333, 1.0, 0.3481], ["H", 0.1667, 0.1667, 0.3481], ["H", 0.3333, 0.5, 0.3481], ["H", 0.5, 0.8333, 0.3481], ["H", 0.6667, 0.6667, 0.3481], ["H", 0.6667, 0.1667, 0.3481], ["H", 0.8333, 0.5, 0.3481], ["H", 0.0, 0.8333, 0.3481], ["H", 1.0, 0.3333, 0.3481], ["Ga", 0.0079, 0.5005, 0.9997], ["Ga", 0.1691, 0.837, 0.0019], ["Ga", 0.0047, 0.0051, 0.001], ["Ga", 0.1722, 0.3388, 0.998], ["Ga", 0.3399, 0.6733, 0.9985], ["Ga", 0.3334, 0.17, 0.9997], ["Ga", 0.5045, 0.5034, 0.0009], ["Ga", 0.669, 0.8339, 0.0004], ["Ga", 0.5014, 0.0013, 0.0022], ["Ga", 0.6677, 0.3327, 0.9997], ["Ga", 0.8361, 0.6705, 0.0018], ["Ga", 0.8304, 0.1615, 0.9995], ["N", 0.172, 0.67, 0.0136], ["N", 0.3333, 0.0049, 0.0148], ["N", 0.1699, 0.1732, 0.0139], ["N", 0.3365, 0.5044, 0.0129], ["N", 0.504, 0.8346, 0.0147], ["N", 0.5024, 0.3346, 0.0135], ["N", 0.6699, 0.6685, 0.0152], ["N", 0.836, 0.9999, 0.0142], ["N", 0.6706, 0.1704, 0.0144], ["N", 0.8382, 0.5011, 0.0123], ["N", 0.0016, 0.8369, 0.0151], ["N", 0.0007, 0.3291, 0.013], ["Ga", 0.168, 0.6672, 0.0562], ["Ga", 0.3331, 0.0011, 0.0568], ["Ga", 0.1673, 0.168, 0.0562], ["Ga", 0.3333, 0.5006, 0.0558], ["Ga", 0.5004, 0.8329, 0.0566], ["Ga", 0.5001, 0.3331, 0.0562], ["Ga", 0.667, 0.6673, 0.057], ["Ga", 0.8335, 0.9999, 0.0564], ["Ga", 0.6677, 0.1674, 0.0565], ["Ga", 0.8341, 0.4999, 0.0559], ["Ga", 0.0001, 0.8342, 0.057], ["Ga", 0.0001, 0.3318, 0.0558], ["N", 0.0, 0.5, 0.0704], ["N", 0.1667, 0.8333, 0.0704], ["N", 0.0, 0.0, 0.0704], ["N", 0.1667, 0.3333, 0.0704], ["N", 0.3333, 0.6667, 0.0704], ["N", 0.3333, 0.1667, 0.0704], ["N", 0.5, 0.5, 0.0704], ["N", 0.6667, 0.8333, 0.0704], ["N", 0.5, 0.0, 0.0704], ["N", 0.6667, 0.3333, 0.0704], ["N", 0.8333, 0.6667, 0.0704], ["N", 0.8333, 0.1667, 0.0704], ["Ga", 0.0, 0.5, 0.113], ["Ga", 0.1667, 0.8333, 0.113], ["Ga", 0.0, 0.0, 0.113], ["Ga", 0.1667, 0.3333, 0.113], ["Ga", 0.3333, 0.6667, 0.113], ["Ga", 0.3333, 0.1667, 0.113], ["Ga", 0.5, 0.5, 0.113], ["Ga", 0.6667, 0.8333, 0.113], ["Ga", 0.5, 0.0, 0.113], ["Ga", 0.6667, 0.3333, 0.113], ["Ga", 0.8333, 0.6667, 0.113], ["Ga", 0.8333, 0.1667, 0.113], ["N", 0.1667, 0.6667, 0.1269], ["N", 0.3333, 1.0, 0.1269], ["N", 0.1667, 0.1667, 0.1269], ["N", 0.3333, 0.5, 0.1269], ["N", 0.5, 0.8333, 0.1269], ["N", 0.5, 0.3333, 0.1269], ["N", 0.6667, 0.6667, 0.1269], ["N", 0.8333, 1.0, 0.1269], ["N", 0.6667, 0.1667, 0.1269], ["N", 0.8333, 0.5, 0.1269], ["N", 0.0, 0.8333, 0.1269], ["N", 1.0, 0.3333, 0.1269], ["Ga", 0.1667, 0.6667, 0.1694], ["Ga", 0.3333, 1.0, 0.1694], ["Ga", 0.1667, 0.1667, 0.1694], ["Ga", 0.3333, 0.5, 0.1694], ["Ga", 0.5, 0.8333, 0.1694], ["Ga", 0.5, 0.3333, 0.1694], ["Ga", 0.6667, 0.6667, 0.1694], ["Ga", 0.8333, 1.0, 0.1694], ["Ga", 0.6667, 0.1667, 0.1694], ["Ga", 0.8333, 0.5, 0.1694], ["Ga", 0.0, 0.8333, 0.1694], ["Ga", 1.0, 0.3333, 0.1694], ["N", 0.0, 0.5, 0.1833], ["N", 0.1667, 0.8333, 0.1833], ["N", 0.0, 0.0, 0.1833], ["N", 0.1667, 0.3333, 0.1833], ["N", 0.3333, 0.6667, 0.1833], ["N", 0.3333, 0.1667, 0.1833], ["N", 0.5, 0.5, 0.1833], ["N", 0.6667, 0.8333, 0.1833], ["N", 0.5, 0.0, 0.1833], ["N", 0.6667, 0.3333, 0.1833], ["N", 0.8333, 0.6667, 0.1833], ["N", 0.8333, 0.1667, 0.1833], ["Ga", 0.0, 0.5, 0.2259], ["Ga", 0.1667, 0.8333, 0.2259], ["Ga", 0.0, 0.0, 0.2259], ["Ga", 0.1667, 0.3333, 0.2259], ["Ga", 0.3333, 0.6667, 0.2259], ["Ga", 0.3333, 0.1667, 0.2259], ["Ga", 0.5, 0.5, 0.2259], ["Ga", 0.6667, 0.8333, 0.2259], ["Ga", 0.5, 0.0, 0.2259], ["Ga", 0.6667, 0.3333, 0.2259], ["Ga", 0.8333, 0.6667, 0.2259], ["Ga", 0.8333, 0.1667, 0.2259], ["N", 0.1667, 0.6667, 0.2398], ["N", 0.3333, 1.0, 0.2398], ["N", 0.1667, 0.1667, 0.2398], ["N", 0.3333, 0.5, 0.2398], ["N", 0.5, 0.8333, 0.2398], ["N", 0.5, 0.3333, 0.2398], ["N", 0.6667, 0.6667, 0.2398], ["N", 0.8333, 1.0, 0.2398], ["N", 0.6667, 0.1667, 0.2398], ["N", 0.8333, 0.5, 0.2398], ["N", 0.0, 0.8333, 0.2398], ["N", 1.0, 0.3333, 0.2398], ["H", 0.3333, 1.0, 0.262], ["H", 0.1667, 0.1667, 0.262], ["H", 0.3333, 0.5, 0.262], ["H", 0.5, 0.8333, 0.262], ["H", 0.6667, 0.6667, 0.262], ["H", 0.6667, 0.1667, 0.262], ["H", 0.8333, 0.5, 0.262], ["H", 0.0, 0.8333, 0.262], ["H", 1.0, 0.3333, 0.262], ["O", 0.0171, 0.7333, 0.9093], ["O", 0.3175, 0.1829, 0.9591], ["O", 0.9672, 0.9131, 0.8051], ["O", 0.3346, 0.1924, 0.7068], ["Ta", 0.6639, 0.6636, 0.9359], ["O", 0.0561, 0.4874, 0.9622], ["Ta", 0.5389, 0.1289, 0.8557], ["Ta", 0.1956, 0.5348, 0.8571], ["O", 0.3146, 0.6553, 0.6499], ["O", 0.108, 0.8997, 0.7052], ["O", 0.7108, 0.4648, 0.8137], ["Ta", 0.8646, 0.0157, 0.6752], ["O", 0.5752, 0.5973, 0.7739], ["O", 0.9824, 0.9527, 0.6494], ["O", 0.1983, 0.348, 0.957], ["O", 0.3536, 0.7717, 0.7667], ["Ta", 0.3879, 0.8014, 0.6801], ["O", 0.7942, 0.1189, 0.8955], ["O", 0.8995, 0.1165, 0.8274], ["Ta", 0.4721, 0.9651, 0.7842], ["O", 0.8459, 0.8322, 0.7499], ["Ta", 0.0748, 0.4005, 0.9291], ["O", 0.709, 0.3337, 0.7124], ["O", 0.2863, 0.2583, 0.8985], ["O", 0.0053, 0.1166, 0.8743], ["O", 0.2182, 0.6571, 0.6978], ["Ta", 0.1791, 0.1798, 0.9323], ["O", 0.1544, 0.0487, 0.7527], ["O", 0.3989, 0.0475, 0.7584], ["O", 0.9955, 0.5825, 0.8029], ["Ta", 0.722, 0.378, 0.9215], ["O", 0.5471, 0.5309, 0.962], ["O", 0.6278, 0.0057, 0.7612], ["O", 0.8364, 0.8639, 0.9193], ["Ta", 0.1925, 0.707, 0.7917], ["O", 0.7623, 0.871, 0.8546], ["O", 0.0324, 0.8691, 0.86], ["O", 0.6964, 0.8536, 0.6484], ["O", 0.5799, 0.9121, 0.9193], ["La", 0.6265, 0.7969, 0.7467], ["O", 0.797, 0.6585, 0.65], ["O", 0.8964, 0.4, 0.9194], ["O", 0.7102, 0.5379, 0.9135], ["O", 0.1539, 0.9992, 0.9149], ["O", 0.6284, 0.5384, 0.6974], ["Ta", 0.7728, 0.0029, 0.9283], ["Ta", 0.4004, 0.7324, 0.9198], ["O", 0.7515, 0.2639, 0.8489], ["Ta", 0.9583, 0.9845, 0.8441], ["O", 0.4665, 0.9372, 0.6506], ["Ta", 0.1352, 0.4797, 0.6782], ["Ta", 0.0115, 0.8846, 0.768], ["O", 0.6789, 0.3592, 0.6507], ["O", 0.5226, 0.7489, 0.6952], ["O", 0.0281, 0.017, 0.9603], ["O", 0.3928, 0.7015, 0.8684], ["Ta", 0.8513, 0.4069, 0.8143], ["O", 0.2944, 0.8214, 0.911], ["Ta", 0.5675, 0.808, 0.8467], ["La", 0.8114, 0.2237, 0.7341], ["O", 0.0042, 0.395, 0.8354], ["Ta", 0.7404, 0.4634, 0.6848], ["O", 0.0928, 0.7711, 0.7639], ["Ta", 0.1603, 0.8368, 0.8802], ["Ta", 0.0055, 0.8418, 0.9392], ["O", 0.6832, 0.8246, 0.9606], ["Ta", 0.237, 0.2597, 0.6797], ["O", 0.5667, 0.6307, 0.8359], ["O", 0.7982, 0.117, 0.9602], ["O", 0.4856, 0.0009, 0.9642], ["O", 0.7685, 0.0214, 0.708], ["O", 0.8203, 0.8201, 0.6913], ["O", 0.1571, 0.3397, 0.6499], ["O", 0.8516, 0.138, 0.6495], ["O", 0.5767, 0.9788, 0.8607], ["O", 0.4876, 0.2757, 0.8556], ["O", 0.5302, 0.6591, 0.9112], ["Ta", 0.566, 0.5106, 0.8082], ["O", 0.2824, 0.4315, 0.6956], ["O", 0.0158, 0.4881, 0.6499], ["O", 0.2359, 0.5463, 0.9106], ["O", 0.1173, 0.8018, 0.6489], ["O", 0.3692, 0.9343, 0.7049], ["O", 0.1441, 0.8432, 0.9626], ["O", 0.014, 0.199, 0.9257], ["O", 0.1345, 0.6748, 0.8632], ["Ta", 0.9058, 0.2163, 0.8616], ["O", 0.6591, 0.3252, 0.9588], ["O", 0.5431, 0.8509, 0.8095], ["O", 0.0512, 0.1338, 0.6912], ["O", 0.8462, 0.6966, 0.9612], ["O", 0.9212, 0.6167, 0.6928], ["O", 0.3916, 0.3572, 0.8136], ["O", 0.3172, 0.2144, 0.6487], ["O", 0.282, 0.8703, 0.8108], ["O", 0.6016, 0.2213, 0.8992], ["O", 0.3456, 0.0052, 0.8706], ["La", 0.4069, 0.0571, 0.9293], ["O", 0.8226, 0.3056, 0.7821], ["O", 0.3697, 0.6947, 0.9587], ["Ta", 0.3148, 0.2723, 0.8532], ["Ta", 0.6337, 0.6824, 0.672], ["O", 0.527, 0.1024, 0.8149], ["O", 0.0482, 0.3765, 0.8838], ["O", 0.2379, 0.5966, 0.8176], ["O", 0.5103, 0.5547, 0.6461], ["Ta", 0.9858, 0.7966, 0.6748], ["Ta", 0.2829, 0.0259, 0.7251], ["O", 0.0024, 0.3707, 0.7048], ["O", 0.1746, 0.1189, 0.8366], ["O", 0.2781, 0.4224, 0.8557]]}, "definitions": "The barrier for holes is the channel's valence edge less the insulator's, and that for electrons is the insulator's conduction edge less the channel's. By our own rule, the glass's valence edge passes over one filled level for every 20 anions, which in oxides usually puts it 0.2 to 0.7 eV under the highest, and with nitrogen can put it further. Its conduction edge passes over up to as many empty levels that are spread over fewer than ten atoms.", "run_times": ["r²SCAN and HSE06 on the channel's crystal (4 atoms): 11 s on 16 vCPUs (Intel Xeon).", "melt, quench and vibrations of the glass with PET-MAD, 6 runs (102 atoms): 1,970 to 2,643 s each on 4 vCPUs (AMD EPYC).", "r²SCAN relaxation of the glass in the DFT code, 6 runs (102 atoms): 142 to 890 s each on 16 vCPUs (AMD EPYC, Intel Xeon).", "levels of the glass in the DFT code, once with HSE06 and twice with dielectric-dependent PBE0, 6 runs (102 atoms): 246 to 553 s each on 16 vCPUs (AMD EPYC).", "melt and quench of the insulator on the channel with PET-MAD, 10 runs (279 atoms): 1,236 to 3,667 s each on 16 vCPUs (AMD EPYC).", "r²SCAN relaxation of the stack in the DFT code, 10 runs (369 atoms): 382 to 1,884 s each on 16 vCPUs (AMD EPYC, Intel Xeon)."]}